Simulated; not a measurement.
{"formula": "Fe5Nb(PO4)6", "space_group": "P1", "property": "band gap", "method": {"name": "HSE06, without phonons or spin–orbit coupling", "program": "dft", "known_error": "In our tests on 44 magnetic insulators of 3d metals, HSE06 missed the measured gap, mostly an edge of absorption, by 0.7 eV on average, and was usually too wide."}, "notes": ["The remaining notes are on the crystal's structure and ground state.", "r²SCAN+U can choose the wrong magnetic order, or give one to a crystal that really has none.", "With a U, an order of the d orbitals can distort a crystal far more than it really does."], "caution": "The crystal's structure or ground state is in some doubt; see the notes after the results.", "structure": {"cell": {"a": 8.463, "b": 8.536, "c": 8.539, "alpha": 60.67, "beta": 60.96, "gamma": 60.94}, "sites": [["Fe", "1a", 0, 0, 0], ["Fe", "1a", 0.1414, 0.1419, 0.1418], ["Fe", "1a", 0.3551, 0.3516, 0.3511], ["Fe", "1a", 0.4979, 0.4959, 0.4967], ["Fe", "1a", 0.6391, 0.6389, 0.6398], ["Nb", "1a", 0.8545, 0.8522, 0.8521], ["P", "1a", 0.0431, 0.4467, 0.7428], ["P", "1a", 0.2519, 0.9527, 0.5348], ["P", "1a", 0.4457, 0.7422, 0.0402], ["P", "1a", 0.5379, 0.249, 0.9537], ["P", "1a", 0.7439, 0.0409, 0.4454], ["P", "1a", 0.9533, 0.5343, 0.2507], ["O", "1a", 0.0561, 0.257, 0.9063], ["O", "1a", 0.0896, 0.9288, 0.7359], ["O", "1a", 0.1114, 0.5039, 0.3084], ["O", "1a", 0.1753, 0.9961, 0.3858], ["O", "1a", 0.2381, 0.4442, 0.5875], ["O", "1a", 0.2531, 0.9036, 0.0558], ["O", "1a", 0.3082, 0.1112, 0.5038], ["O", "1a", 0.3888, 0.1712, 0.9977], ["O", "1a", 0.4081, 0.7573, 0.552], ["O", "1a", 0.4454, 0.5849, 0.2326], ["O", "1a", 0.4911, 0.6783, 0.883], ["O", "1a", 0.5071, 0.3048, 0.1116], ["O", "1a", 0.5511, 0.4072, 0.7597], ["O", "1a", 0.5874, 0.234, 0.4423], ["O", "1a", 0.6104, 0.8151, 0.9859], ["O", "1a", 0.6799, 0.8828, 0.4907], ["O", "1a", 0.7409, 0.0875, 0.9304], ["O", "1a", 0.7567, 0.5489, 0.4069], ["O", "1a", 0.8148, 0.987, 0.6108], ["O", "1a", 0.8861, 0.4923, 0.6759], ["O", "1a", 0.9058, 0.0583, 0.2546], ["O", "1a", 0.9307, 0.7348, 0.0878], ["O", "1a", 0.9882, 0.6116, 0.8134], ["O", "1a", 0.998, 0.3855, 0.1747]], "relaxed_in": "r²SCAN+U (U = 2.5 eV on Fe)", "starting_structure": "a calculated one from the Materials Project"}, "values": {"band_gap_eV": 2.24, "gap_type": "direct", "valence_top_at": "Γ", "conduction_bottom_at": "Γ", "least_direct_gap_eV": 2.24, "sizes_of_the_largest_moments_within_atomic_spheres_μB": {"Fe": 4.06}}, "ground_state": {"method": "r²SCAN+U", "program": "dft", "energy_above_hull_meV_per_atom": 26, "band_gap_eV": 1.67, "magnetic_order": "ferrimagnetic", "kind_of_order_is_decided_in_this_method": false}, "notes_on_the_results": {"notes": ["Both edges belong to the minority spin.", "The remaining notes are on the crystal's structure and ground state.", "The crystal's structure is within 0.1 Å of space group R3.", "The crystal's relaxation began in space group R3 with 36 atoms in the primitive cell, and didn't keep that symmetry.", "The magnetic order is undecided, since the lowest states are too close to rank with confidence.", "The gap depends on the order: in r²SCAN+U and on the same k-points, another state, with opposed spins and no net moment, has a gap that is 0.05 eV wider."]}, "run_times": {"this_property": ["HSE06 single point with band energies (36 atoms, 3×3×3 k-mesh, bands at 7 k-points, spin-polarised): 2.9 min on 32 vCPUs (AMD EPYC)."]}}